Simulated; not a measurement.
{"formula": "CdTe", "space_group": "F-43m", "property": "a dopant's or impurity's charge states, levels and formation energy", "of": {"defect": "Ta on Cd's site"}, "series": ["Guests on Cd's site in CdTe (F-43m)", "Ta on Cd's site in different crystals"], "results": {"r²SCAN+rVV10": {"method": {"name": "r²SCAN+rVV10 supercell at one k-point, searched from several starting structures in PBEsol, corrected for its size, and set against HSE06's band edges, with the energies of the states that are stable or nearly so from a larger supercell of 128 atoms at four k-points", "program": "VASP 6.6.1 for the supercells and the alignment of the band edges, and our DFT code for the host's permittivities, gap in HSE06 and competing phases, with our own scripts for the search, the relaxations and the size correction", "known_error": "As it's run here, against 33 measured levels of 4d and 5d metals on a site (21 in Si or Ge), this method was 0.18 eV off on average, or 14% of the gap (35% at worst), and mostly too high, where guessing mid-gap is 26% off. Any that it didn't find in the gap (5) count as at its edge. That passed our mark. The tests of the method as it's run here weren't blind: the calculation, and our rules for which values count, were refined after results on those cases had been seen, though nothing was fitted to them. Formation energies were checked only for 8 interstitial 3d metals in Si, and were 0.43 eV (16%) from measured ones on average, and mostly too low.", "formation_energies": "They are VASP's, all raised by 0.02 eV, which is our DFT code's difference from it on single points at a charge of +1, each with its own elements. That is because VASP's PAW files here are lighter."}, "values": {"host_band_gap_in_HSE06_eV": 1.57, "stable_charges": [3, 2, 1, 0], "further_charges_may_be_stable": true, "transition_levels": [{"charges": "+3/+2", "above_valence_band_eV": 0.21, "below_conduction_band_eV": 1.37}, {"charges": "+2/+1", "above_valence_band_eV": 0.46, "below_conduction_band_eV": 1.11}, {"charges": "+1/0", "above_valence_band_eV": null, "below_conduction_band_eV": null}], "formation_energy_with_fermi_level_at_valence_band_top_eV": {"+3": 0.6, "+2": 0.81, "+1": 1.27, "0": null}, "formation_energy_with_fermi_level_in_mid_gap_eV": 2.06, "growth_for_these_energies": {"favours_the_defect": "most", "chemical_potentials_from_elements_at_0_K_eV": {"Ta": -0.09, "Cd": -0.4}, "in_equilibrium_with": ["solid Ta₂₁Te₁₃ from the Materials Project", "solid Ta₂Te₃ from the Materials Project"]}, "unpaired_electrons": {"+3": 0, "+2": 1, "+1": 2}, "capture_of_a_carrier": {"check_of_the_relaxation_energy": {"method": "r²SCAN+rVV10 in VASP, on its own structures, corrected for each cell's size", "in_the_first_supercell_at_one_k_point_eV": 0.23, "in_128_atoms_with_four_k_points_eV": 0.2}, "charge_before": 2, "captures": "electron", "zero_phonon_line_eV": 1.11, "relaxation_energy_eV": 0.23, "mean_phonon_energy_meV": 17, "huang_rhys_factor": 13.8, "classical_barrier_to_nonradiative_capture_eV": 0.86, "emission_peak_if_radiative_eV": 0.89, "emission_width_at_300_K_eV": 0.26}}, "bader_charges": {"method": "Bader's partition of r²SCAN+rVV10's density in our DFT code, on VASP's structures and spins, in units of e. They are usually much smaller than formal charges.", "by_the_cell's_charge": {"+3": {"guest": 1.53, "atom_that_it_replaces": 0.61, "nearest_neighbours": [{"element": "Te", "count": 4, "mean_charge": -0.62, "in_the_perfect_crystal": -0.61}]}, "+2": {"guest": 1.41, "atom_that_it_replaces": 0.61, "nearest_neighbours": [{"element": "Te", "count": 4, "mean_charge": -0.66, "in_the_perfect_crystal": -0.61}]}, "+1": {"guest": 1.26, "atom_that_it_replaces": 0.61, "nearest_neighbours": [{"element": "Te", "count": 4, "mean_charge": -0.69, "in_the_perfect_crystal": -0.61}]}}}, "second_code": {"method": "Our DFT code repeated the stable states in r²SCAN+rVV10 as single points on VASP's structures and spins, with its own PAW files and its own energies of the elements. It then searched each for a lower electronic state, with the spin free and the atoms held. The structures, the band edges, any change in a larger supercell and any hydrogen-like estimate are taken from the first calculation, so those aren't checked.", "levels_above_valence_band": {"(+3/+2)": {"VASP_eV": 0.21, "dft_eV": 0.21, "difference_as_percent_of_the_gap": 0.3}, "(+2/+1)": {"VASP_eV": 0.46, "dft_eV": 0.47, "difference_as_percent_of_the_gap": 0.5}}, "formation_energy_from_the_elements_in_mid_gap": {"VASP_eV": 2.35, "dft_eV": 2.37, "difference_as_percent": 0.8}, "search_by_charge": {"+3": "It found no state more than 0.05 eV lower.", "+2": "It found no state more than 0.05 eV lower.", "+1": "It found no state more than 0.05 eV lower."}}, "g0w0": {"method": "Our DFT code ran G₀W₀ from r²SCAN, without spin–orbit coupling, on the host's own cell, with a k-mesh of 4×4×4, and on the defect's closed shells, with the supercell's 54 sites and one k-point. A closed shell's quasiparticle gives the level with the atoms held, and our own code corrects that for the cell's size, taking its charge as a point. VASP's energy of the relaxation that follows is added where an electron leaves, and subtracted where one arrives. A level that takes several electrons at once is the mean of its steps. These levels weren't converged in the cell's size or checked against measurements, and a d or f level can depend strongly on the functional from which G₀W₀ starts.", "host's_gap_eV": 1.75, "levels": {"(+3/+2)": {"r²SCAN+rVV10's_level_as_percent_of_HSE06's_gap": 13, "G₀W₀'s_level_above_its_valence_band_eV": 0.46, "as_percent_of_its_gap": 26, "steps": [{"from_charge": 3, "to_charge": 2, "G₀W₀'s_level_with_the_atoms_held_eV": 0.62, "r²SCAN+rVV10's_relaxation_energy_eV": 0.18, "change_in_a_larger_supercell_eV": 0.03}]}}}}, "HSE06": {"method": {"name": "HSE06 supercell at one k-point, with the atoms relaxed from where r²SCAN+rVV10 left them after a search in PBEsol, and corrected for its size, with r²SCAN+rVV10's changes of energy in a larger supercell of 128 atoms at four k-points", "program": "Our DFT code, after the semilocal runs in VASP 6.6.1, with our own scripts for the search, the relaxations and the size correction", "known_error": "As it's run here, against 33 measured levels of 4d and 5d metals on a site (21 in Si or Ge), this method was 0.12 eV off on average, or 10% of the gap (32% at worst), and mostly too high, where guessing mid-gap is 26% off. Any that it didn't find in the gap (6) count as at its edge. That passed our mark. The tests of the method as it's run here weren't blind: the calculation, and our rules for which values count, were refined after results on those cases had been seen, though nothing was fitted to them."}, "values": {"host_band_gap_eV": 1.57, "stable_charges": [3, 2, 1, 0], "further_charges_may_be_stable": true, "transition_levels": [{"charges": "+3/+2", "above_valence_band_eV": 0.13, "below_conduction_band_eV": 1.45}, {"charges": "+2/+1", "above_valence_band_eV": 0.41, "below_conduction_band_eV": 1.17}, {"charges": "+1/0", "above_valence_band_eV": null, "below_conduction_band_eV": null}]}}, "DD-RSH-CAM": {"method": {"name": "DD-RSH-CAM supercell at one k-point, with the atoms relaxed from where r²SCAN+rVV10 left them after a search in PBEsol, and corrected for its size, with r²SCAN+rVV10's changes of energy in a larger supercell of 128 atoms at four k-points", "program": "Our DFT code, after the semilocal runs in VASP 6.6.1, with our own scripts for the search, the relaxations and the size correction", "known_error": "As it's run here, against 31 measured levels of 4d and 5d metals on a site (21 in Si or Ge), this method was 0.17 eV off on average, or 13% of the gap (32% at worst), and mostly too high, where guessing mid-gap is 25% off. Any that it didn't find in the gap (6) count as at its edge. That passed our mark. It gave no value for 2 more. The tests of the method as it's run here weren't blind: the calculation, and our rules for which values count, were refined after results on those cases had been seen, though nothing was fitted to them."}, "values": {"host_band_gap_eV": 1.96, "stable_charges": [3, 2, 1, 0], "transition_levels": [{"charges": "+3/+2", "above_valence_band_eV": 0.21, "below_conduction_band_eV": 1.76}, {"charges": "+2/+1", "above_valence_band_eV": 0.48, "below_conduction_band_eV": 1.48}, {"charges": "+1/0", "above_valence_band_eV": 1.93, "below_conduction_band_eV": 0.04}], "capture_of_a_carrier": {"check_of_the_relaxation_energy": {"method": "r²SCAN+rVV10 in VASP, on its own structures, corrected for each cell's size", "in_the_first_supercell_at_one_k_point_eV": 0.23, "in_128_atoms_with_four_k_points_eV": 0.2}, "charge_before": 2, "captures": "electron", "zero_phonon_line_eV": 1.48, "relaxation_energy_eV": 0.22, "mean_phonon_energy_meV": 17, "huang_rhys_factor": 12.7, "classical_barrier_to_nonradiative_capture_eV": 1.86, "emission_peak_if_radiative_eV": 1.27, "emission_width_at_300_K_eV": 0.25}}}}, "formation_energy_from_the_elements_in_mid_gap": {"about": "The guest comes from its element at 0 K, and any atom that it replaces returns to its own, so no compound limits their chemical potentials. The Fermi level is in the middle of HSE06's gap, and each method has its own lowest charge there. The elements have r²SCAN's structures and magnetic orders in each method, but for weak moments and moves worth under 0.05 eV, and any change that r²SCAN found in a larger supercell is added in each. Unless it's noted otherwise, the r²SCAN and rev-vdW-DF2 values are VASP's, shifted by our DFT code's difference from it on single points in r²SCAN. The HSE06 value comes from the same code and supercells as its levels, with no dispersion forces. The rev-vdW-DF2 value comes from single points in VASP on r²SCAN's structures and spins, at each charge within 0.5 eV of the lowest in r²SCAN. HSE06's and rev-vdW-DF2's formation energies haven't been checked against measurements.", "r²SCAN+rVV10": {"program": "VASP, shifted towards our DFT code", "charge": 1, "energy_eV": 2.37}, "HSE06": {"no_value": "It isn't settled in this method."}, "rev-vdW-DF2": {"program": "VASP, shifted towards our DFT code", "charge": 1, "energy_eV": 2.63}, "agreement": {"on_the_sign": "they agree", "spread_eV": 0.26, "spread_as_percent_of_the_mean_size": 10}}, "explaining_quantities": {"about": "These are for the first supercell, and the charges that came out stable, except those whose energy is only an estimate. Each functional relaxes from the last one's structure, and stops once it's predicted to gain under 8 meV more (16 in r²SCAN, after its first step), so distances may be a few hundredths of an Å off its own minimum, or still the last one's. One k-point can split bonds that should be equal, by as much as 6% for a soft centre in a narrow gap, and so a splitting of that size doesn't show a real distortion. A guest's move off its site may be false too. Orbitals are Kohn–Sham ones at the supercell's one k-point, which misses the band edges, and count from that functional's own valence-band top with no correction for the cell's charge, so they aren't transition levels. The nearest atoms needn't all be bonded.", "host_band_edges_on_r²SCAN+rVV10's_structure_with_the_mean_potentials_aligned": {"r²SCAN+rVV10": {"valence_band_top_eV": 0.0, "conduction_band_bottom_eV": 1.17}, "HSE06": {"valence_band_top_eV": -0.25, "conduction_band_bottom_eV": 1.32}}, "host_static_permittivity_in_r²SCAN_principal_values": [10.4, 10.4, 10.4], "r²SCAN+rVV10": {"moments_and_shares": "within VASP's atomic spheres", "nearest_atoms_of_the_replaced_atom_Å": {"Te": [2.81, 2.82, 2.83, 2.83]}, "by_charge": {"+3": {"no_atom_moved_in_this_functional": true, "nearest_atoms_Å": {"Te": [2.62, 2.63, 2.66, 2.66]}, "guest_off_its_site_Å": 0.06, "largest_move_of_a_host_atom_Å": 0.24, "the_cell's_moment_μB": 0, "highest_filled_orbital": {"eV": -0.2, "percent_on_the_guest": 2}, "lowest_empty_orbital": {"eV": 0.77, "percent_on_the_guest": 69}}, "+2": {"no_atom_moved_in_this_functional": true, "nearest_atoms_Å": {"Te": [2.66, 2.67, 2.68, 2.68]}, "guest_off_its_site_Å": 0.05, "largest_move_of_a_host_atom_Å": 0.19, "the_cell's_moment_μB": 1, "moment_on_the_guest_μB": 0.68, "highest_filled_orbital": {"eV": 0.38, "percent_on_the_guest": 65}, "lowest_empty_orbital": {"eV": 0.78, "percent_on_the_guest": 69}}, "+1": {"nearest_atoms_Å": {"Te": [2.74, 2.74, 2.75, 2.75]}, "guest_off_its_site_Å": 0.05, "largest_move_of_a_host_atom_Å": 0.1, "the_cell's_moment_μB": 2, "moment_on_the_guest_μB": 1.28, "highest_filled_orbital": {"eV": 0.46, "percent_on_the_guest": 68}, "lowest_empty_orbital": {"eV": 1.63, "percent_on_the_guest": 54}}}}, "HSE06": {"moments_and_shares": "Hirshfeld's and Voronoi's, in our DFT code", "nearest_atoms_of_the_replaced_atom_Å": {"Te": [2.81, 2.82, 2.83, 2.83]}, "by_charge": {"+3": {"nearest_atoms_Å": {"Te": [2.6, 2.61, 2.63, 2.63]}, "guest_off_its_site_Å": 0.05, "largest_move_of_a_host_atom_Å": 0.25, "the_cell's_moment_μB": 0, "highest_filled_orbital": {"eV": -0.24, "percent_on_the_guest": 1}, "lowest_empty_orbital": {"eV": 1.23, "percent_on_the_guest": 51}}, "+2": {"nearest_atoms_Å": {"Te": [2.68, 2.69, 2.7, 2.7]}, "guest_off_its_site_Å": 0.04, "largest_move_of_a_host_atom_Å": 0.16, "the_cell's_moment_μB": 1, "moment_on_the_guest_μB": 0.83, "highest_filled_orbital": {"eV": 0.2, "percent_on_the_guest": 46}, "lowest_empty_orbital": {"eV": 1.23, "percent_on_the_guest": 55}}, "+1": {"no_atom_moved_in_this_functional": true, "nearest_atoms_Å": {"Te": [2.74, 2.74, 2.75, 2.75]}, "guest_off_its_site_Å": 0.05, "largest_move_of_a_host_atom_Å": 0.1, "the_cell's_moment_μB": 2, "moment_on_the_guest_μB": 1.58, "highest_filled_orbital": {"eV": 0.37, "percent_on_the_guest": 52}, "lowest_empty_orbital": {"eV": 2.1, "percent_on_the_guest": 41}}}}, "DD-RSH-CAM": {"moments_and_shares": "Hirshfeld's and Voronoi's, in our DFT code", "nearest_atoms_of_the_replaced_atom_Å": {"Te": [2.81, 2.82, 2.83, 2.83]}, "by_charge": {"+3": {"nearest_atoms_Å": {"Te": [2.61, 2.62, 2.64, 2.64]}, "guest_off_its_site_Å": 0.05, "largest_move_of_a_host_atom_Å": 0.24, "the_cell's_moment_μB": 0, "highest_filled_orbital": {"eV": -0.24, "percent_on_the_guest": 1}, "lowest_empty_orbital": {"eV": 1.51, "percent_on_the_guest": 51}}, "+2": {"nearest_atoms_Å": {"Te": [2.68, 2.68, 2.69, 2.69]}, "guest_off_its_site_Å": 0.04, "largest_move_of_a_host_atom_Å": 0.17, "the_cell's_moment_μB": 1, "moment_on_the_guest_μB": 0.85, "highest_filled_orbital": {"eV": 0.09, "percent_on_the_guest": 42}, "lowest_empty_orbital": {"eV": 1.51, "percent_on_the_guest": 54}}, "+1": {"nearest_atoms_Å": {"Te": [2.72, 2.72, 2.73, 2.73]}, "guest_off_its_site_Å": 0.05, "largest_move_of_a_host_atom_Å": 0.12, "the_cell's_moment_μB": 2, "moment_on_the_guest_μB": 1.58, "highest_filled_orbital": {"eV": 0.27, "percent_on_the_guest": 48}, "lowest_empty_orbital": {"eV": 2.45, "percent_on_the_guest": 40}}, "0": {"nearest_atoms_Å": {"Te": [2.75, 2.75, 2.76, 2.75]}, "guest_off_its_site_Å": 0.12, "largest_move_of_a_host_atom_Å": 0.15, "the_cell's_moment_μB": 3, "moment_on_the_guest_μB": 2.16, "highest_filled_orbital": {"eV": 1.5, "percent_on_the_guest": 50}, "lowest_empty_orbital": {"eV": 2.89, "percent_on_the_guest": 22}}}}}, "structure": {"host": {"relaxed_in": "r²SCAN+rVV10", "relaxed_by": "our DFT code", "cell": {"a": 6.517}, "sites": [["Cd", "4a", 0, 0, 0], ["Te", "4c", 0.25, 0.25, 0.25]], "starting_structure": "a measured one from the Crystallography Open Database"}, "defect_in_r²SCAN+rVV10": {"supercell_vectors_Å": [[9.775, 0.0, -9.775], [0.0, 9.775, -9.775], [9.775, 9.775, 0.0]], "the_16_nearest_atoms_from_the_guest_by_charge_Å": {"+3": [["Te", 1.49, 1.55, 1.49], ["Te", -1.49, 1.57, -1.49], ["Te", 1.57, -1.49, -1.54], ["Te", -1.55, -1.49, 1.57], ["Cd", -3.31, -3.26, -0.09], ["Cd", -0.08, -3.26, -3.31], ["Cd", 3.33, -3.25, 0.11], ["Cd", 0.11, -3.26, 3.34], ["Cd", -3.32, -0.03, -3.32], ["Cd", -3.32, 0.17, 3.34], ["Cd", 3.35, 0.17, -3.33], ["Cd", 3.34, -0.02, 3.35], ["Cd", 0.12, 3.4, -3.33], ["Cd", -3.34, 3.4, 0.12], ["Cd", 3.36, 3.41, -0.1], ["Cd", -0.11, 3.42, 3.36]], "+2": [["Te", 1.53, 1.56, 1.52], ["Te", -1.53, 1.57, -1.52], ["Te", -1.58, -1.51, 1.55], ["Te", 1.6, -1.5, -1.54], ["Cd", -0.06, -3.24, -3.29], ["Cd", -3.29, -3.24, -0.06], ["Cd", 3.3, -3.24, 0.07], ["Cd", 0.08, -3.24, 3.31], ["Cd", -3.29, 0.0, -3.29], ["Cd", -3.29, 0.12, 3.3], ["Cd", 3.31, 0.13, -3.29], ["Cd", 3.3, 0.0, 3.3], ["Cd", -3.29, 3.35, 0.07], ["Cd", 3.31, 3.35, -0.06], ["Cd", 0.09, 3.38, -3.32], ["Cd", -0.08, 3.38, 3.33]], "+1": [["Te", 1.57, 1.61, 1.57], ["Te", -1.57, 1.62, -1.57], ["Te", -1.59, -1.56, 1.6], ["Te", 1.6, -1.56, -1.59], ["Cd", -3.28, -3.23, -0.03], ["Cd", -0.02, -3.24, -3.28], ["Cd", 3.29, -3.23, 0.04], ["Cd", 0.04, -3.23, 3.29], ["Cd", -3.27, 0.02, -3.27], ["Cd", -3.27, 0.08, 3.28], ["Cd", 3.28, 0.08, -3.27], ["Cd", 3.28, 0.03, 3.28], ["Cd", 0.04, 3.32, -3.27], ["Cd", -3.27, 3.32, 0.04], ["Cd", -0.03, 3.32, 3.27], ["Cd", 3.27, 3.32, -0.03]]}}}, "notes": {"on all the methods": ["Charges from +3 to −3 were calculated, in a supercell of 54 atoms whose images lie 13.8 Å apart. There, at one mean-value k-point, away from Γ, VASP relaxed 48 defect structures with PBEsol, and then, with r²SCAN+rVV10, the best at each charge that the defect held. A relaxation stops, often at its first step in the second functional, once it is predicted to gain under 4 meV more in the first or 8 meV in the second (16 after its first step), and that gain is counted. One that runs out of steps may have up to 50 meV left. The size correction (after Kumagai and Oba) uses a static permittivity of 10.4. Of the structures in PBEsol, 16 began from random distortions, at charges of +3, +2, +1 and 0. Where PBEsol left other forms near the best there, the lowest few were relaxed in r²SCAN+rVV10 too. That stage found no clearly lower state that is counted.", "Only the nearest neighbours are listed, so longer bonds may be left out.", "Every value leaves out spin–orbit coupling, which in r²SCAN+rVV10 narrows the host's gap by 0.26 eV (22%). It is strong in the 5d shell of Ta, so any level or spin that involves that shell is less sure.", "The host was relaxed with its symmetry kept. On a coarser k-mesh that both codes took, VASP's gap with the supercell's PAW files differs from our DFT code's in HSE06 by −0.092 eV (−5.8%), and in DD-RSH-CAM by −0.060 eV (−3.1%). The conduction-band bottom is set by our DFT code's gap, so depths below it from VASP's cells would change by as much against VASP's own.", "DD-RSH-CAM's share of exact exchange comes from the electronic permittivity in r²SCAN, and wasn't made self-consistent. Fitted to the screening in the random-phase approximation on r²SCAN's bands, its inverse range is 1.14 Å⁻¹.", "The search can still miss a lower structure. In 91 settled defects of a random sample, twelve further random starting structures at each charge that they held lowered the least energy at some Fermi level by over 0.1 eV in 11, in r²SCAN's first supercell. The median of those falls was 0.4 eV (17% of the gap), and the largest 1.9 eV. Counting unstable charges too, 27 of 424 states fell by over 0.1 eV. This record's values include no such further random structures.", "To scale any error here, 0.1 eV is 6.3% of this crystal's gap in HSE06. The tests and other runs of ours that the methods' notes cite mostly used earlier builds of the programs."], "on r²SCAN+rVV10": ["Unless it is said below, a deep level stays put while those edges move, so its depth changes by that edge's shift.", "With r²SCAN+rVV10, VASP also relaxed the states that are stable or nearly so in a larger supercell, of 128 atoms whose images lie 18.4 Å apart, and corrected them likewise. That changed their energies by −0.01 eV at +3, +0.02 eV at +2, +0.01 eV at +1 and +0.07 eV at 0. In that cell they and the perfect crystal were last relaxed with four k-points in place of one, which by itself changed their energies by up to 0.02 eV. The results include those changes, while the structures and the relaxation that follows a capture are the first cell's. Any other charge takes the change of the nearest one that was repeated. Counting from the valence-band top, the first cell alone gave (+3/+2) at 0.18 eV; (+2/+1) at 0.47 eV; (+1/0) not settled.", "The level (+1/0) isn't given: a further electron may well be held like the one before it, but this method can't show how deeply. It isn't known whether the defect can turn negative.", "At a charge of +3, it has 4 Te at 2.62 to 2.66 Å, where Cd had 4 Te at 2.82 Å. At a charge of +2, with one unpaired electron and 82% of the atoms' spin on one Ta, it has 4 Te at 2.67 Å, where Cd had 4 Te at 2.82 Å. At a charge of +1, with two unpaired electrons and 84% of the atoms' spin on one Ta, it has 4 Te at 2.75 Å, where Cd had 4 Te at 2.82 Å.", "At a charge of +2 the defect can capture an electron from the conduction-band bottom, which frees 1.11 eV. The atoms then move, by 2.9 amu^½ Å in mass-weighted distance, and give 0.23 eV to phonons, so the emission peaks at 0.89 eV. Of that relaxation, 0.04 eV is the correction for the cell's size, mostly for the ions' polarisation beyond it. The motion and its forces are only those within the cell. By the forces that set off that motion, the phonons' mean energy is 17 meV, and so the Huang–Rhys factor is 14. That makes the band 0.14 eV wide at half its height in the cold, and 0.26 eV at 300 K. The two states' parabolas cross 0.86 eV up, which is the classical barrier to capture without light. Any error in HSE06's gap passes into these energies. Stiff modes rule the phonons' mean energy, so the Huang–Rhys factor is a lower bound. This isn't the light of a transition within Ta's own d or f shells, which wasn't calculated. In our tests of an earlier version of this method in GaN, emission peaks were 0.15 to 0.9 eV too low, or 4 to 26% of its gap.", "Where Ta has a partly filled d or f shell, its levels are less sure, since r²SCAN misplaces such a shell. That near the valence-band top, and at so high a charge, (+3/+2) may not lie in the gap at all, given the error of the correction for the cell's size.", "These further numbers aren't settled. By r²SCAN+rVV10's own states, at +3, +2, +1, 0, −1, −2 and −3, (+1/0) lies 0.18 eV inside the conduction band.", "These numbers aren't settled, and are only for information. With the Fermi level at the valence-band top, the formation energy came out at 2.83 eV or less at a charge of 0. A bound isn't a run's energy, but that of the next charge with a weakly bound carrier added.", "With the Fermi level at the valence-band top, the formation energy is 5.38 eV at a charge of −1 and 11.35 eV at −3. By these runs those charges are never stable, and in a larger cell the defect may not keep them.", "The level (+3/+2) lies inside r²SCAN's own valence band, and would leave the gap if it moved with that edge to HSE06's.", "The chemical potentials rest on energies at 0 K in r²SCAN+rVV10, by our DFT code, of the elements, the host and any competing phases, each relaxed within its symmetry and searched for lower magnetic states in small cells. Those phases were picked from lists of known and predicted crystals by earlier calculations and learned potentials' estimates, so one may have been missed. Unmeasured cells that seem to be only the host with a little of the guest weren't counted.", "The potentials depend on a compound of which our lists have no measured structure. If it isn't really so stable, the defect would usually cost less."], "on HSE06": ["Our DFT code then relaxed the perfect cell and six of the defect's structures in HSE06, on the same lattice but without dispersion forces. The perfect cell's atoms hardly moved. The valence-band top is the perfect cell's highest level, moved by HSE06's step from its k-point to the true top, and the gap of 1.6 eV is HSE06's by our DFT code.", "At each structure's end our DFT code searched for a lower electronic state, with the net spin free. The atoms were held in that search, so it can miss a state that is lower only once they have moved. For the states that count it found none more than 0.03 eV lower.", "With r²SCAN+rVV10, VASP also relaxed the states that are stable or nearly so in a larger supercell, of 128 atoms whose images lie 18.4 Å apart, and corrected them likewise. That changed their energies by −0.01 eV at +3, +0.02 eV at +2, +0.01 eV at +1 and +0.07 eV at 0. In that cell they and the perfect crystal were last relaxed with four k-points in place of one, which by itself changed their energies by up to 0.02 eV. HSE06 wasn't run in that cell, and its energies at those charges are given the same changes. Any other charge takes the change of the nearest one that was repeated.", "It isn't known whether the defect can turn negative.", "Counting from the valence-band top, the study from r²SCAN+rVV10's energies, in the same gap, has (+3/+2) at 0.21 eV; (+2/+1) at 0.46 eV; (+1/0) not settled.", "At a charge of +3, it has 4 Te at 2.60 to 2.63 Å, where Cd had 4 Te at 2.82 Å. At a charge of +2, with one unpaired electron and 81% of the atoms' spin on one Ta, it has 4 Te at 2.69 Å, where Cd had 4 Te at 2.82 Å. At a charge of +1, with two unpaired electrons and 79% of the atoms' spin on one Ta, it has 4 Te at 2.75 Å, where Cd had 4 Te at 2.82 Å.", "The defect's own relaxation in HSE06 gained 0.01 eV at +3, 0.00 eV at +2, 0.00 eV at +1, 0.01 eV at 0, 0.01 eV at −1 and 0.00 eV at −3.", "The atoms then move, by 2.7 amu^½ Å in mass-weighted distance, and give 0.21 eV to phonons, so the emission peaks at 0.96 eV. Of that relaxation, 0.04 eV is the correction for the cell's size, mostly for the ions' polarisation beyond it. The motion and its forces are only those within the cell. By the forces that set off that motion, the phonons' mean energy is 16 meV, and so the Huang–Rhys factor is 13. That makes the band 0.14 eV wide at half its height in the cold, and 0.25 eV at 300 K. The two states' parabolas cross 1.1 eV up, which is the classical barrier to capture without light. Any error in HSE06's gap passes into these energies. Stiff modes rule the phonons' mean energy, so the Huang–Rhys factor is a lower bound. This isn't the light of a transition within Ta's own d or f shells, which wasn't calculated. This hybrid's light, as it's calculated here, wasn't checked against measurement.", "Where Ta has a partly filled d or f shell, its levels are less sure, since its starting structures and spins come from semilocal functionals, and a hybrid too can misplace such a shell. That near the valence-band top, and at so high a charge, (+3/+2) may not lie in the gap at all, given the error of the correction for the cell's size.", "These further numbers aren't settled. By HSE06's own states, at +3, +2, +1, 0, −1 and −3, (+1/0) lies 0.18 eV inside the conduction band."], "on DD-RSH-CAM": ["Our DFT code then relaxed the perfect cell and six of the defect's structures in DD-RSH-CAM, on the same lattice but without dispersion forces. The perfect cell's atoms hardly moved. The valence-band top is the perfect cell's highest level, moved by DD-RSH-CAM's step from its k-point to the true top, and the gap of 2.0 eV is DD-RSH-CAM's by our DFT code. DD-RSH-CAM's share of exact exchange falls from 100% at short range to 13% at long range, which is the inverse of the crystal's electronic permittivity, and is half way between at 0.4 Å.", "At each structure's end our DFT code searched for a lower electronic state, with the net spin free. The atoms were held in that search, so it can miss a state that is lower only once they have moved. At a charge of −3 the state that counts is that search's, with two unpaired electrons, and lies 0.14 eV below the state with no net spin from which the search began, which is part of its gain on relaxing.", "With r²SCAN+rVV10, VASP also relaxed the states that are stable or nearly so in a larger supercell, of 128 atoms whose images lie 18.4 Å apart, and corrected them likewise. That changed their energies by −0.01 eV at +3, +0.02 eV at +2, +0.01 eV at +1 and +0.07 eV at 0. In that cell they and the perfect crystal were last relaxed with four k-points in place of one, which by itself changed their energies by up to 0.02 eV. DD-RSH-CAM wasn't run in that cell, and its energies at those charges are given the same changes. Any other charge takes the change of the nearest one that was repeated.", "As the Fermi level rises through the gap, the defect's charge goes from +3 to +2, then +1, then 0. (+3/+2) lies 0.21 eV above the valence-band top and 1.76 eV below the conduction-band bottom. (+2/+1) lies 0.48 eV above the valence-band top and 1.48 eV below the conduction-band bottom. (+1/0) lies 1.93 eV above the valence-band top and 0.04 eV below the conduction-band bottom. No negative state was found to be stable in the gap.", "Counting from the valence-band top, the study from r²SCAN+rVV10's energies, in HSE06's gap of 1.6 eV, has (+3/+2) at 0.21 eV; (+2/+1) at 0.46 eV; (+1/0) not settled. That puts (+3/+2) 1.37 eV and (+2/+1) 1.11 eV below HSE06's conduction-band bottom.", "At a charge of +3, it has 4 Te at 2.61 to 2.64 Å, where Cd had 4 Te at 2.82 Å. At a charge of +2, with one unpaired electron and 83% of the atoms' spin on one Ta, it has 4 Te at 2.69 Å, where Cd had 4 Te at 2.82 Å. At a charge of +1, with two unpaired electrons and 79% of the atoms' spin on one Ta, it has 4 Te at 2.72 Å, where Cd had 4 Te at 2.82 Å. At a charge of 0, with three unpaired electrons and 72% of the atoms' spin on one Ta, it has 4 Te at 2.75 Å, where Cd had 4 Te at 2.82 Å.", "The defect's own relaxation in DD-RSH-CAM gained 0.01 eV at +3, 0.00 eV at +2, 0.00 eV at +1, 0.01 eV at 0, 0.01 eV at −1 and 0.14 eV at −3.", "At a charge of +2 the defect can capture an electron from the conduction-band bottom, which frees 1.48 eV. The atoms then move, by 2.6 amu^½ Å in mass-weighted distance, and give 0.22 eV to phonons, so the emission peaks at 1.27 eV. Of that relaxation, 0.04 eV is the correction for the cell's size, mostly for the ions' polarisation beyond it. The motion and its forces are only those within the cell. By the forces that set off that motion, the phonons' mean energy is 17 meV, and so the Huang–Rhys factor is 13. That makes the band 0.14 eV wide at half its height in the cold, and 0.25 eV at 300 K. The two states' parabolas cross 1.9 eV up, which is the classical barrier to capture without light. Any error in DD-RSH-CAM's gap passes into these energies. Stiff modes rule the phonons' mean energy, so the Huang–Rhys factor is a lower bound. This isn't the light of a transition within Ta's own d or f shells, which wasn't calculated. This hybrid's light, as it's calculated here, wasn't checked against measurement.", "Where Ta has a partly filled d or f shell, its levels are less sure, since its starting structures and spins come from semilocal functionals, and a hybrid too can misplace such a shell. That near the valence-band top, and at so high a charge, (+3/+2) may not lie in the gap at all, given the error of the correction for the cell's size."]}, "run_times": ["HSE06 single point, with a search for lower states, in our DFT code, 2 runs (54 atoms): 384 to 442 s each on 8 vCPUs (AMD EPYC).", "HSE06 relaxation, with a search for lower states, in our DFT code, 7 runs (54 atoms): 151 to 2,125 s each on 8 vCPUs (AMD EPYC, Intel Xeon).", "HSE06 band edges of the host in our DFT code (2 atoms): 4 s on 16 vCPUs (AMD EPYC).", "DD-RSH-CAM single point, with a search for lower states, in our DFT code, 2 runs (54 atoms): 499 to 529 s each on 8 vCPUs (AMD EPYC).", "DD-RSH-CAM relaxation, with a search for lower states, in our DFT code, 7 runs (54 atoms): 184 to 3,130 s each on 8 vCPUs (AMD EPYC, Intel Xeon).", "DD-RSH-CAM band edges of the host in our DFT code (2 atoms): 7 s on 16 vCPUs (AMD EPYC).", "HSE06 single point of a reference in our DFT code, 2 runs (1 to 2 atoms): 13 to 17 s each on 8 vCPUs (AMD EPYC).", "r²SCAN+rVV10 single point, with a search for lower states, in our DFT code, 4 runs (54 atoms): 55 to 179 s each on 8 vCPUs (AMD EPYC).", "r²SCAN+rVV10 single point of a reference in our DFT code, 2 runs (1 to 2 atoms): 4 s each on 8 vCPUs (AMD EPYC).", "G₀W₀ of the host in our DFT code (2 atoms): 11 s on 16 vCPUs (AMD EPYC).", "G₀W₀ of a doped supercell in our DFT code (54 atoms): 107 s on 16 vCPUs (AMD EPYC)."]}